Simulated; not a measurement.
{"formula": "HfAuZn2", "space_group": "P4/mmm", "property": "Bader charges", "method": {"name": "r²SCAN, with Bader's analysis of the density", "program": "our DFT code", "known_error": "In our tests on over 100 crystals, our DFT code's and VASP's mean charges of an element differed by 0.01 e in the median, and by about 0.3 e at most, in perchlorates, where our DFT code's match a calculation with all the electrons."}, "notes": ["A Bader charge is not an oxidation state: in a salt it's usually smaller, and in an alloy it also counts how the atoms share the space.", "Our own script averages the atoms' charges, and gives any maximum of the density on a bond between two like atoms of a non-metal or metalloid to those atoms.", "Electrons between the atoms, as in an electride, count as an atom's unless the density has a maximum there.", "The values leave out spin–orbit coupling."], "values": {"mean_charges_e": {"Hf": 1.62, "Au": -1.35, "Zn": -0.14}, "mean_basin_volumes_Å3": {"Hf": 14.1, "Au": 23.2, "Zn": 15.2}}, "structure": {"cell": {"a": 4.017, "c": 4.194}, "sites": [["Hf", "1a", 0, 0, 0], ["Au", "1c", 0.5, 0.5, 0], ["Zn", "2e", 0, 0.5, 0.5]], "relaxed_in": "r²SCAN", "starting_structure": "a calculated one from the Alexandria database"}, "ground_state": {"method": "r²SCAN", "program": "our DFT code", "energy_above_hull_meV_per_atom": 109, "magnetic_order": "none"}, "repeats": [{"of": "Bader's analysis", "report": ["The program critic2 divided VASP's r²SCAN density of our DFT code's structure among the atoms by Bader's method.", "Bader charges, in e, as each element's mean: Hf +1.58, Au −1.32 and Zn −0.13."]}], "run_times": {"this_property": ["Our DFT code, r²SCAN single point with Bader charges (4 atoms, 3,136 k-points): 41 s on 4 vCPUs (Intel Xeon)."]}}